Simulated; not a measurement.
{"formula": "BaRhAsO6", "space_group": "P312", "property": "lattice thermal conductivity", "of": {"temperature_K": 300}, "method": {"name": "the phonons' Boltzmann equation with three-phonon, four-phonon and isotope scattering but none by spins, and wave-like tunnelling between branches, on forces from r²SCAN", "program": "The DFT code, phono3py 4.13 and FourPhonon 1.3, with our own scripts for the force constants", "known_error": "In our test of r²SCAN near 300 K on 44 crystals that are bonded in three dimensions, it lay typically 13% above single crystals' measured values and 50% above polycrystals', and one in ten was off by a factor of 2. None of those was a metal or a magnet, or held hydrogen."}, "notes": ["The crystal is taken as perfectly ordered, and any mixing of its elements on one kind of site, as in a solid solution, would usually lower the conductivity, and greatly if their masses differ widely.", "The conductivity is a mean over directions, for the perfect lattice as it is at 0 K, whether or not that survives to this temperature.", "The force constants were fitted to the forces in 78 randomly displaced supercells, with Born charges found by perturbation theory with PBEsol+U, on the crystal as relaxed in that, with a U of 3.5 eV on Rh.", "The strongest bonds set the cubic forces' share, which says little of a loosely held atom.", "The carriers' medians are weighted by the heat that each mode carries, and that of the free path needn't be the product of the other two. These medians follow whichever modes still carry the heat, so more scattering can raise them.", "The carriers' speed along a direction is only its part that way, and the figures that name no direction are of the mean.", "Branches are counted from the lowest at each wavevector.", "The phonons' mesh has 1,089 wavevectors, and a listed mode's share of the heat is that of all its equivalent wavevectors together. The modes nearest Γ also stand for the longer waves that the mesh misses, so their shares, and those of the lowest frequencies, depend on the mesh.", "Tunnelling between branches is in the conductivity, and is left out of the shares of the heat and of the medians.", "The heat capacity and the diffusivity too are the vibrations' alone.", "Wavevectors q are in the reciprocal axes of the conventional cell.", "The remaining notes are on the crystal's structure and ground state.", "r²SCAN can choose the wrong magnetic order, or give one to a crystal that really has none."], "caution": "The crystal's structure or ground state is in some doubt; see the notes after the results.", "values": {"conductivity_W_per_m_K": 6.7, "conductivity_by_axis_W_per_m_K": {"a": 8.2, "b": 8.2, "c": 3.9}, "isotopically_pure_conductivity_W_per_m_K": 6.8, "conductivity_in_100_nm_grains_W_per_m_K": 5.0, "conductivity_by_axis_within_one_100_nm_grain_W_per_m_K": {"a": 6.3, "b": 6.3, "c": 2.5}, "frequency_below_which_heat_is_carried_in_100_nm_grains_cm-1": {"50%": 79, "90%": 230}, "percent_of_heat_by_the_lowest_three_branches_in_100_nm_grains": 59, "lattice_thermal_diffusivity_mm2_per_s": 3.1, "isochoric_heat_capacity_MJ_per_m3_K": 2.16, "heat_carriers": {"median_free_path_nm": 23, "median_speed_km_per_s": 2.6, "median_lifetime_ps": 10, "percent_of_heat_capacity_that_carries_half_the_heat": 3.2}, "heat_carriers_along_the_best_direction": {"median_speed_km_per_s": 2.1, "median_lifetime_ps": 8.9, "percent_of_heat_capacity_that_carries_half_the_heat": 2.2}, "heat_carriers_along_the_worst_direction": {"median_speed_km_per_s": 2.0, "median_lifetime_ps": 14, "percent_of_heat_capacity_that_carries_half_the_heat": 0.46}, "frequency_below_which_heat_is_carried_cm-1": {"50%": 67, "90%": 198}, "percent_of_heat_by_frequency_cm-1": {"0 to 50": 27, "50 to 100": 44, "100 to 150": 10, "150 to 200": 9, "200 to 250": 3, "250 to 300": 2, "over 300": 4}, "percent_of_heat_by_branch": {"1": 21, "2": 20, "3": 27, "4": 5, "5": 4, "6": 8, "7 to 27": 15}, "modes_that_carry_the_most_heat": [{"branch": 3, "at": "q = (1/11, 0, 0)", "equivalent_wavevectors": 6, "frequency_cm-1": 44, "speed_km_per_s": 5.9, "lifetime_ps": 38, "percent_of_heat": 6.6}, {"branch": 3, "at": "q = (1/11, 0, 1/9)", "equivalent_wavevectors": 12, "frequency_cm-1": 50, "speed_km_per_s": 5.4, "lifetime_ps": 16, "percent_of_heat": 4.0}, {"branch": 3, "at": "q = (0, 0, 1/9)", "equivalent_wavevectors": 2, "frequency_cm-1": 31, "speed_km_per_s": 4.7, "lifetime_ps": 87, "percent_of_heat": 3.2}, {"branch": 2, "at": "q = (1/11, 0, 1/9)", "equivalent_wavevectors": 12, "frequency_cm-1": 29, "speed_km_per_s": 3.0, "lifetime_ps": 38, "percent_of_heat": 2.9}, {"branch": 1, "at": "q = (1/11, 0, 1/9)", "equivalent_wavevectors": 12, "frequency_cm-1": 25, "speed_km_per_s": 3.4, "lifetime_ps": 21, "percent_of_heat": 2.0}, {"branch": 2, "at": "q = (1/11, 0, 0)", "equivalent_wavevectors": 6, "frequency_cm-1": 24, "speed_km_per_s": 3.4, "lifetime_ps": 19, "percent_of_heat": 1.1}, {"branch": 3, "at": "q = (1/11, 0, 2/9)", "equivalent_wavevectors": 12, "frequency_cm-1": 67, "speed_km_per_s": 3.9, "lifetime_ps": 10, "percent_of_heat": 1.1}, {"branch": 3, "at": "q = (1/11, 1/11, 0)", "equivalent_wavevectors": 6, "frequency_cm-1": 70, "speed_km_per_s": 4.1, "lifetime_ps": 16, "percent_of_heat": 1.0}], "heat_capacity_weighted_anharmonic_linewidth_percent_of_frequency": 1.5, "cubic_forces_at_classical_thermal_displacements_percent_of_harmonic": 14, "four_phonon_percent_of_heat_carrying_phonons_scattering": 6, "tunnelling_percent_of_conductivity": 4}, "structure": {"cell": {"a": 5.068, "c": 5.78}, "sites": [["Ba", "1a", 0, 0, 0], ["Rh", "1d", "1/3", "2/3", 0.5], ["As", "1f", "2/3", "1/3", 0.5], ["O", "6l", 0.3978, 0.016, 0.315]], "relaxed_in": "r²SCAN", "starting_structure": "a calculated one from the Alexandria database"}, "ground_state": {"method": "r²SCAN", "program": "dft", "energy_above_hull_meV_per_atom": 96, "magnetic_order": "antiferromagnetic"}, "notes_on_the_results": {"notes": ["The forces are those of the antiferromagnetic state that was calculated, at 0 K. Its spins then have less symmetry than the crystal, so the fit averages the force constants over their domains, and misses the harmonic forces by 1.9%. Heat that the spins carry is left out, and so is their scattering of phonons. That scattering would lower the lattice's part, above all where the spins are disordered. In our test at 300 K, MnF₂, MnO and MnTe, and NiO and Fe₂O₃ with a U, came out at 0.7 to 1.4 times their measured conductivities, but Cr₂O₃ at 3.4 times.", "The conductivity would be 7% higher without four-phonon scattering, and 2% lower in the relaxation-time approximation.", "Our own correction for the longest sound waves, which phono3py's mesh samples poorly, gives 8% of the conductivity.", "The grains' walls are taken to scatter every phonon. The conductivity in grains includes 0.24 W/(m K) of tunnelling, which was calculated again with the walls' scattering added to the modes' widths. The values by axis within one grain include tunnelling.", "Tunnelling isn't calculated again for the mean values without four-phonon scattering and with one isotope of each element, but is held at 0.24 W/(m K).", "By the fitted force constants, the lowest optical mode at Γ is 90 cm⁻¹, moving the atoms mostly perpendicular to c, with 66% of its kinetic energy on Ba, 13% on O and 12% on Rh; and the lowest mode of the waves that double the cell, at L, is 48 cm⁻¹, moving the atoms mostly perpendicular to c, with 41% of its kinetic energy on Ba, 26% on O, 19% on Rh and 14% on As. A mode can be low because its atoms are heavy, so these shares needn't show which atom is held most loosely.", "A separate calculation of its harmonic spectrum, by frozen waves, found no imaginary mode at its own wavevectors.", "The remaining notes are on the crystal's structure and ground state.", "Without a U, the gap in r²SCAN of a compound with moments on an open d shell can be several times too narrow.", "The ground state leaves out spin–orbit coupling, which is strong on Rh, and can change or remove the moments, and with them the order and any gap."]}, "run_times": {"this_property": ["Drawing of randomly displaced supercells: 2 s on 4 vCPUs (AMD EPYC).", "r²SCAN single point, 82 runs (spin-polarised): from 33 s (54 atoms, 36 k-points) to 7.1 min (90 atoms, 48 k-points) on 16 vCPUs, summing to 3.1 h.", "PBEsol+U single point, 4 runs (18 atoms, spin-polarised): from 18 s (24 k-points, light settings) to 33 s (36 k-points) on 4 vCPUs (Intel Xeon), summing to 1.7 min.", "PBEsol+U single point, 2 runs (18 atoms, spin-polarised): 14 s (150 k-points) and 48 s (192 k-points) on 16 vCPUs.", "PBEsol+U search for the lowest filling of the orbitals, 2 runs (18 atoms, 12 k-points, spin-polarised, light settings): 16 to 23 s each on 4 vCPUs (Intel Xeon).", "PBEsol+U relaxation (18 atoms, 72 k-points, spin-polarised, 6 steps): 44 s on 16 vCPUs (Intel Xeon).", "PBEsol+U single point with band energies, 3 runs (18 atoms, 150 k-points, spin-polarised): from 41 s (bands at 10 k-points) to 80 s (bands at 175 k-points) on 16 vCPUs (Intel Xeon), summing to 2.8 min.", "PBEsol+U DFPT permittivity and Born charges with their ground state (18 atoms, 150 k-points, further k-points of its own for the field's response, spin-polarised): 2.0 min on 16 vCPUs (AMD EPYC).", "phono3py and FourPhonon, phonon Boltzmann transport with three-phonon scattering and randomly sampled four-phonon processes, after a fit of force constants to given forces (9 atoms, 1,089 three-phonon q-points): 6.0 min on 16 vCPUs (AMD EPYC).", "Together these used 53 vCPU-hours."]}}